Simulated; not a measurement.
{"material": "amorphous Sb₁₄Ga₁₀Te₅₉.₃Se₁₆.₇", "family": "chalcogenide glasses", "design": {"Ge": 0, "As": 0, "Sb": 14, "Si": 0, "Ga": 10, "chalcogens": {"Te": 78, "Se": 22}}, "nominal_atomic_percent": {"Sb": 14, "Ga": 10, "Te": 59.28, "Se": 16.72}, "method": "One small cell of this glass, which a learned potential quenched from the melt. r²SCAN-D3 in the DFT code relaxed the atoms without spin, in a cell whose volume the potential had set, and HSE06 was run on the result. A gap lies between a cell's highest filled and lowest empty levels at Γ. The gap without tail states leaves about four orbitals per hundred atoms out of each band. The formation energy is from the elements' crystals, with no correction. The quench is many orders of magnitude faster than any real melt's, and the glass has no hydrogen or pores, so a deposited film may be denser or lighter. This composition may crystallise or unmix when it is really melted. In tests r²SCAN-D3 lowered the potential's resting cells by 20 to 75 meV/atom, so the potential's structures are approximate. No glass with Sb and without Ge was compared with measurements. In such selenides this potential has given Sb four Se at 2.72 Å, where measured Ge–Ga–Sb–Se glasses have three at 2.58 Å, so this network may be its artefact.", "check_against_measurements": "None of these values has been checked against measurements.", "atoms_in_the_cell": {"Ga": 9, "Sb": 11, "Se": 13, "Te": 48}, "shows_crystalline_order": false, "formation_energy_ev_per_atom": -0.092, "r2scan_gap_ev": 0.313, "r2scan_gap_without_tail_states_ev": 0.98, "hse06_gap_ev": 0.475, "hse06_gap_without_tail_states_ev": 1.277, "relaxation": {"converged": true, "steps": 28, "energy_change_ev": -4.458, "largest_force_left_ev_per_angstrom": 0.05}, "structure_from_the_learned_potential": {"cubic_cell_side_angstrom": 13.925, "positions_angstrom": {"Ga": [[0.619, 2.975, 11.346], [3.072, 9.912, 6.153], [7.051, 3.188, 7.598], [13.526, 13.913, 12.326], [3.557, 8.954, 9.686], [0.38, 10.239, 8.575], [10.669, 6.146, 3.624], [3.596, 3.625, 13.468], [0.992, 10.676, 12.019]], "Sb": [[2.326, 0.801, 1.281], [6.2, 1.109, 0.08], [8.255, 7.112, 0.606], [13.525, 12.184, 5.43], [10.906, 3.055, 12.374], [12.356, 0.282, 2.393], [13.341, 8.346, 4.834], [5.385, 5.11, 2.867], [7.581, 11.151, 0.953], [10.164, 0.648, 6.002], [3.565, 5.172, 8.913]], "Se": [[3.78, 1.323, 12.751], [1.859, 7.865, 5.701], [0.766, 0.371, 3.599], [12.511, 10.161, 6.916], [4.83, 9.508, 7.718], [10.223, 8.892, 1.183], [2.453, 3.382, 1.65], [6.433, 1.967, 5.601], [3.275, 10.753, 11.252], [0.459, 12.255, 13.786], [13.154, 11.07, 10.457], [9.426, 4.978, 1.898], [5.722, 12.46, 13.669]], "Te": [[5.809, 12.945, 10.509], [4.86, 0.642, 2.677], [5.985, 4.566, 0.087], [9.49, 11.206, 10.053], [2.186, 5.006, 11.771], [7.671, 13.068, 3.355], [1.247, 0.659, 10.388], [12.462, 0.124, 7.463], [7.464, 1.195, 11.157], [9.302, 1.237, 0.863], [7.695, 3.366, 3.781], [13.105, 6.28, 2.611], [6.003, 13.395, 7.793], [11.381, 2.385, 4.011], [2.013, 11.977, 7.451], [1.245, 7.868, 9.188], [3.227, 2.785, 5.094], [11.132, 0.134, 11.205], [12.462, 3.887, 10.066], [7.324, 5.736, 6.995], [9.804, 12.624, 13.668], [9.993, 6.884, 11.656], [9.425, 2.338, 8.309], [6.661, 7.614, 2.941], [5.289, 3.001, 9.547], [8.579, 4.354, 11.171], [5.074, 6.962, 10.581], [9.147, 8.657, 6.959], [8.477, 12.146, 7.535], [2.107, 2.356, 7.593], [3.937, 10.861, 3.867], [9.948, 8.641, 4.196], [4.736, 6.02, 6.254], [13.579, 2.277, 13.791], [10.92, 12.239, 3.963], [0.975, 4.403, 4.461], [7.75, 9.018, 10.035], [10.756, 4.897, 5.988], [10.857, 9.741, 12.721], [6.659, 9.155, 12.664], [6.534, 10.958, 4.781], [0.259, 10.338, 3.103], [3.184, 8.362, 0.229], [0.548, 8.45, 13.34], [13.839, 4.075, 7.056], [11.894, 5.688, 13.261], [10.958, 6.847, 7.991], [2.739, 6.591, 2.233]]}}, "structure_relaxed_by_dft": {"cubic_cell_side_angstrom": 13.925, "positions_angstrom": {"Ga": [[0.66, 2.999, 11.553], [2.901, 9.991, 6.079], [7.34, 3.278, 7.594], [13.367, 0.032, 12.275], [3.634, 9.172, 9.726], [0.108, 10.346, 8.558], [10.789, 5.971, 3.49], [3.491, 3.604, 13.528], [0.904, 10.885, 11.811]], "Sb": [[2.28, 0.673, 1.293], [6.062, 1.108, 13.922], [8.351, 7.08, 0.526], [13.422, 12.24, 5.507], [10.856, 3.258, 12.807], [12.463, 0.119, 2.391], [13.307, 8.191, 5.197], [4.875, 5.313, 2.502], [7.423, 11.308, 0.996], [9.751, 0.093, 5.654], [4.177, 5.902, 8.248]], "Se": [[3.601, 1.261, 12.822], [1.783, 7.838, 6.303], [0.634, 0.373, 3.814], [12.329, 10.056, 6.86], [4.76, 9.71, 7.603], [9.841, 9.041, 1.51], [2.556, 3.265, 1.837], [6.62, 1.686, 5.972], [3.185, 11.093, 11.065], [0.33, 12.24, 13.69], [12.909, 11.208, 10.428], [9.298, 4.95, 1.921], [5.405, 12.475, 13.826]], "Te": [[5.883, 12.875, 10.561], [4.793, 1.053, 2.947], [5.984, 4.425, 0.033], [9.385, 11.44, 9.507], [2.343, 4.914, 11.673], [6.841, 13.165, 3.48], [1.055, 0.748, 10.281], [11.759, 13.914, 7.608], [7.303, 1.233, 11.282], [8.894, 1.349, 1.214], [7.199, 3.271, 3.912], [12.993, 6.479, 2.222], [5.826, 13.33, 7.891], [10.824, 2.123, 3.619], [1.786, 12.013, 7.374], [1.243, 8.009, 9.225], [3.478, 3.64, 5.531], [10.854, 0.34, 11.468], [12.413, 4.085, 10.583], [7.92, 5.202, 5.852], [9.934, 13.105, 13.835], [10.593, 7.401, 11.895], [9.535, 2.876, 8.932], [6.772, 7.387, 2.905], [5.436, 3.631, 9.364], [8.661, 4.412, 11.113], [5.071, 7.188, 10.611], [9.64, 7.6, 7.325], [8.13, 11.674, 7.126], [3.079, 2.209, 7.829], [3.075, 10.511, 3.528], [10.05, 8.317, 4.572], [5.96, 7.298, 6.531], [13.644, 2.131, 0.022], [10.822, 12.041, 3.855], [0.609, 4.067, 5.282], [8.203, 8.993, 10.296], [11.466, 4.318, 5.577], [11.272, 9.67, 13.277], [6.718, 9.352, 12.678], [6.218, 10.329, 3.456], [0.226, 10.332, 3.348], [3.181, 8.78, 13.721], [0.862, 8.283, 12.238], [0.228, 2.361, 7.514], [12.482, 5.716, 13.453], [12.069, 6.402, 7.597], [2.602, 6.794, 1.594]]}}, "run_times": ["a learned potential's quench at 0.5 K/ps in LAMMPS, 4 melts to a run, 4 runs (400 to 401 atoms): 5,870 to 5,955 s each on 4 vCPUs (AMD EPYC).", "a learned potential's quench of 6 small cells in LAMMPS (83 atoms): 280 s on 4 vCPUs (AMD EPYC).", "r²SCAN-D3 relaxation, 6 runs (77 to 83 atoms): 242 to 590 s each on 16 vCPUs (AMD EPYC, Intel Xeon).", "r²SCAN-D3 single point, 6 runs (77 to 83 atoms): 12 to 34 s each on 16 vCPUs (AMD EPYC, Intel Xeon).", "HSE06 single point, 6 runs (77 to 83 atoms): 27 to 60 s each on 16 vCPUs (AMD EPYC, Intel Xeon)."]}